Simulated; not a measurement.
{"property": "binding energies and charge levels of a defect pair", "host": "cubic BN", "formula": "BN", "space_group": "F-43m", "defect": "Mg on a site of B next to Si on a site of B", "symbol": "Mg_B–Si_B", "method": "The defects' values and the gaps are calculated by DFT, and not measured. The main ones are the hybrid HSE06's, with PBE0's and r²SCAN's beside them where those were obtained. The program is the DFT code, a plane-wave PAW code, at 420 eV, with one mean-value k-point in each supercell. In every functional the cell is held at r²SCAN's lattice, and the host's sites and the distances between them are r²SCAN's. At each charge r²SCAN relaxed many starts in the small cell (sites, bonds made or broken, spins and random moves), and the best of those in the main cell. HSE06 then relaxed the best few at the charges that might be stable, with further starts where a carrier might settle on one atom. PBE0, whose gap is wider, relaxed HSE06's lowest states again. Charged cells have Kumagai and Oba's correction (Phys. Rev. B 89, 195205), by our own code, with the static permittivity. Band edges are the perfect crystal's in the same functional, a hybrid's from a coarse mesh plus r²SCAN's change to a fine one, and they aren't shifted to the measured gap. As a check of the size, r²SCAN's lowest structures were relaxed again in the large cell. There is no spin–orbit coupling, dispersion term or vibrational energy. Each run's spin is collinear and fixed. Open shells with no net spin were tried only on dangling bonds in a covalent crystal, or where some moments had turned over by themselves. Holes on separate anions were mostly tried only with parallel spins, so their net spin is undecided.", "known_error": "Against 60 measured levels of pairs, most of them in Si and none a deep one in an oxide, this method's HSE06 missed by 0.09 eV on average and by at most 0.42, so close levels or spins may be in the wrong order, and 14 of the 60 came out metastable or at or beyond a band's edge. Against 18 measured binding energies HSE06 missed by 0.21 eV on average and by at most 0.74, nearly always binding too strongly. Other functionals' values weren't checked against measurements. Levels in wide-gap oxides and nitrides are probably less sure, since they move with the share of exact exchange. The large cell moved about 95% of r²SCAN's levels and bindings by 0.09 eV or less, though it tends to move a layered host's further. Searching 61 defects again, with three times the random moves, found a lower state in HSE06 for 5 of them, by 0.2 to 0.5 eV, and at 7 of 183 stable charges.", "definitions": "The two parts are nearest neighbours of their kinds of site, and an interstitial lies beside its partner or on an atom beside it. A binding energy is the separate parts' energy less the pair's, so it's positive where they attract. At a fixed charge the parts share it in the cheapest way that their counted states allow, which may leave a hole (h⁺) or an electron (e⁻) to the crystal. At a given Fermi level each has its own stable charge, and electrons come and go at that level. A neutral defect is the lowest of its neutral state and its charged ones with their carriers given to the crystal, at the band's edge or self-trapped. Each charge has the lowest sites, shape and spin that were found for it, so a level may join states on unlike sites. Levels are thermodynamic. Stable charges, structures and unlabelled values are HSE06's. A level at or just beyond an edge is of a localised state, and may lie inside the real gap, above all where HSE06's is too narrow. Another functional's values are for the same charges, from its own valence band, and may lie outside its own gap. They're left out where no such state was obtained in it, or its lowest isn't counted. A state isn't counted if a carrier has over 30% of its weight spread on the far half of the atoms, so shallow, hydrogen-like levels are missing, and such a donor or acceptor shows as charged across the gap. Nor is one in which the host breaks down at an extreme charge, by joining its anions with more holes than the parts bring or by further atoms leaving their sites, though most that have a milder charge's shape do count, as do most pairs with v_O at +2. Such states weren't searched in full. A state's energy is its cell's less the perfect cell's, with its electrons exchanged at the valence band's top and no reservoir for its atoms. Its nearest atoms are in Å from its middle. An atom's moment is the spin in its share of the cell, which can be a neighbour's dangling bond's. A small v is a vacancy.", "notes_with_values_in_HSE06_unless_they_name_another_method": [], "band_gap_eV": {"HSE06": 5.79, "PBE0": 6.56, "r2SCAN": 5.0}, "binding_energies": {"at_fixed_charge": [{"reaction": "Mg_B(0) + Si_B(+1) → Mg_B–Si_B(+1)", "binding_eV": {"HSE06": 0.31, "PBE0": 0.32, "r2SCAN": 0.3, "r2SCAN_in_the_large_cell": 0.36}}, {"reaction": "Mg_B(-1) + Si_B(+1) → Mg_B–Si_B(0)", "binding_eV": {"HSE06": 0.78, "PBE0": 0.78, "r2SCAN": 0.77, "r2SCAN_in_the_large_cell": 0.79}}], "by_fermi_level_in_HSE06": [{"fermi_level": "the valence band's top", "reaction": "Mg_B(+1) + Si_B(+1) + e⁻ → Mg_B–Si_B(+1)", "binding_eV": {"HSE06": 0.24}}, {"fermi_level": "mid-gap", "reaction": "Mg_B(-1) + Si_B(+1) → Mg_B–Si_B(0)", "binding_eV": {"HSE06": 0.78}}, {"fermi_level": "the conduction band's bottom", "reaction": "Mg_B(-1) + Si_B(-1) → Mg_B–Si_B(0) + 2 e⁻", "binding_eV": {"HSE06": 0.65}}], "between_neutral_defects_in_HSE06": {"binding_eV": {"HSE06": 5.92}, "with_their_carriers_in_the_crystal": []}, "further_apart_in_r2SCAN": {"charge": 0, "about": "Some pairings beyond nearest neighbours, on the nearest pair's kinds of site, each relaxed once at its spin, with no search. A negative energy means that it's bound more strongly.", "pairings": [{"sites_apart_Å": 3.61, "energy_above_the_nearest_pair_eV": {"r2SCAN": 0.19}}]}}, "stable_charges_in_HSE06": [1, 0], "charge_transition_levels": [{"transition": "(+1/0)", "above_valence_band_eV": {"HSE06": 0.15, "PBE0": 0.5, "r2SCAN": -0.09, "r2SCAN_in_the_large_cell": -0.08}, "below_conduction_band_in_HSE06_eV": 5.64}], "levels_at_or_just_beyond_an_edge_in_HSE06": [{"transition": "(0/-2)", "above_valence_band_eV": {"HSE06": 6.1, "r2SCAN": 5.44}, "below_conduction_band_in_HSE06_eV": -0.3}], "parts_alone": {"Mg_B": {"stable_charges_in_HSE06": [1, 0, -1], "charge_transition_levels": [{"transition": "(+1/0)", "above_valence_band_eV": {"HSE06": 0.07, "PBE0": 0.39, "r2SCAN": -0.09, "r2SCAN_in_the_large_cell": -0.07}, "below_conduction_band_in_HSE06_eV": 5.72}, {"transition": "(0/-1)", "above_valence_band_eV": {"HSE06": 0.62, "PBE0": 0.96, "r2SCAN": 0.38, "r2SCAN_in_the_large_cell": 0.35}, "below_conduction_band_in_HSE06_eV": 5.18}]}, "Si_B": {"stable_charges_in_HSE06": [1, -1], "charge_transition_levels": [{"transition": "(+1/-1)", "above_valence_band_eV": {"HSE06": 5.73, "PBE0": 6.11, "r2SCAN": 5.1, "r2SCAN_in_the_large_cell": 5.09}, "below_conduction_band_in_HSE06_eV": 0.06}], "levels_of_metastable_charges_between": [{"transition": "(+1/0)", "above_valence_band_eV": {"HSE06": 5.76, "PBE0": 6.21, "r2SCAN": 5.07}, "below_conduction_band_in_HSE06_eV": 0.03}, {"transition": "(0/-1)", "above_valence_band_eV": {"HSE06": 5.7, "PBE0": 6.01, "r2SCAN": 5.12}, "below_conduction_band_in_HSE06_eV": 0.09}]}}, "states": [{"method": "HSE06", "charge": 1, "stable_for_fermi_levels_eV": [0.0, 0.15], "net_spin_μB": 1, "structure": "One Mg lies on a 4-fold site of B, with 4 N at 1.82 to 1.85 Å. One Si lies on a 4-fold site of B, with 4 N at 1.65 to 1.69 Å. Those two atoms are 2.69 Å apart. Its largest moments, in μB, are 0.50 on N.", "energy_eV": {"HSE06": -2241.313}, "of_which_Kumagai_Oba_correction_eV": 0.366, "nearest_atoms": ["Mg 0.95 -0.01 0.95", "Si -0.95 0.01 -0.95", "N -0.09 1.12 -0.09", "N -1.93 0.97 -1.93", "N -1.91 -0.97 0.04", "N 0.04 -0.97 -1.91", "N -0.19 -1.05 1.91", "N 1.92 -1.05 -0.19", "N 1.98 1.13 1.97"], "next_state_found": {"method": "HSE06", "higher_by_eV": {"HSE06": 0.16}, "net_spin_μB": 1, "structure": "One Si lies on a 4-fold site of B, with 4 N at 1.64 to 1.70 Å. One Mg lies on a 4-fold site of B, with 4 N at 1.80 to 1.86 Å. Those two atoms are 2.68 Å apart. Its largest moments, in μB, are 0.41 on N."}}, {"method": "HSE06", "charge": 0, "stable_for_fermi_levels_eV": [0.15, 5.79], "net_spin_μB": 0, "structure": "One Mg lies on a 4-fold site of B, with 4 N at 1.80 to 1.85 Å. One Si lies on a 4-fold site of B, with 4 N at 1.64 to 1.70 Å. Those two atoms are 2.66 Å apart.", "energy_eV": {"HSE06": -2241.159}, "of_which_Kumagai_Oba_correction_eV": 0, "nearest_atoms": ["Mg -0.94 0.94 0.02", "Si 0.94 -0.94 -0.02", "N 0.09 -0.09 -1.13", "N 1.92 -1.92 -0.98", "N 1.90 0.05 0.97", "N -0.05 -1.90 0.97", "N -1.95 1.95 -1.08", "N 0.18 1.93 1.05", "N -1.93 -0.18 1.05"]}, {"method": "HSE06", "charge": -1, "stable_for_fermi_levels_eV": null, "net_spin_μB": 1, "structure": "One Si lies on a 4-fold site of B, with 4 N at 1.66 to 1.76 Å. One Mg lies on a 4-fold site of B, with 4 N at 1.83 to 1.86 Å. Those two atoms are 2.48 Å apart. Its largest moments, in μB, are 0.23 on Si.", "energy_eV": {"HSE06": -2235.01}, "of_which_Kumagai_Oba_correction_eV": 0.089}, {"method": "HSE06", "charge": -2, "stable_for_fermi_levels_eV": null, "net_spin_μB": 0, "structure": "One Si lies on a 4-fold site of B, with 4 N at 1.68 to 1.83 Å and 1 B at 1.96 Å. One Mg lies on a 4-fold site of B, with 4 N at 1.82 to 1.86 Å and 1 B at 2.15 Å. Those two atoms are 2.40 Å apart. Of the host's other atoms, these have drawn apart: B–N from 1.56 to 2.26 Å.", "energy_eV": {"HSE06": -2228.963}, "of_which_Kumagai_Oba_correction_eV": 0.702}], "search": {"charges_tried": [-2, -1, 0, 1, 2], "r2SCAN_relaxations_in_the_small_cell": 232, "r2SCAN_relaxations_in_the_main_cell": 20, "HSE06_relaxations": 12}, "host_crystal": {"lattice": "relaxed in r²SCAN", "primitive_cell_Å": ["1.8048 -1.8048 0.0000", "-1.8048 0.0000 -1.8048", "1.8048 1.8048 0.0000"], "atoms_Å": ["B 0.0000 0.0000 0.0000", "N 0.9024 -0.9024 -0.9024"], "static_permittivity_in_r2SCAN_xx_yy_zz": [6.9, 6.9, 6.9], "supercells": {"small": {"atoms": 96, "nearest_image_Å": 8.8}, "main": {"atoms": 216, "nearest_image_Å": 10.8, "matrix": [[-3, 0, 3], [-3, 0, -3], [-3, -6, -3]], "k_point": [0.23, -0.23, -0.25]}, "large": {"atoms": 512, "nearest_image_Å": 14.4}}}, "run_times": ["search of many r²SCAN relaxations, four at a time, in the small cell, 9 runs (96 atoms): 371 to 662 s each on 16 vCPUs (AMD EPYC).", "r²SCAN relaxation, in the main cell, 22 runs: 24 to 176 s each on 8 vCPUs (AMD EPYC, Intel Xeon).", "HSE06 band edges, in the primitive cell (2 atoms): 5 s on 32 vCPUs (AMD EPYC).", "r²SCAN band edges, in the primitive cell, 2 runs (2 atoms): 6 to 28 s each on 32 vCPUs (AMD EPYC).", "HSE06 relaxation, in the main cell, 13 runs: 4 to 15 s each on one H100.", "r²SCAN relaxation, in the large cell, 3 runs: 4 to 9 s each on one H100.", "PBE0 relaxation, in the main cell, 3 runs: 4 to 9 s each on one H100.", "PBE0 band edges, in the primitive cell (2 atoms): 5 s on 32 vCPUs (AMD EPYC)."]}